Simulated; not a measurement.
{"material": "amorphous Si₁₁Sb₈Se₈₁", "family": "chalcogenide glasses", "design": {"Ge": 0, "As": 0, "Sb": 8, "Si": 11, "Ga": 0, "chalcogens": {"Se": 100}}, "nominal_atomic_percent": {"Si": 11, "Sb": 8, "Se": 81.0}, "method": "Two learned potentials were used, both NEPs fitted to r²SCAN-D3. The second is the first, fitted further with 1,739 structures of Sb with S, Se or Te. The first cooled 16 melts of about 400 atoms from 1400 K at 0.5 K/ps in LAMMPS. The second cooled 16 melts of about 400 atoms from 1400 K at 0.5 K/ps in LAMMPS. The melts were cooled under 0.1 GPa, which was then released. The density and the number density are the first potential's, at 300 K, over the 16 of its glasses that stayed amorphous. The neighbours are the second's, at 300 K, over the 16 of its own that stayed amorphous, and its density is given apart, as that hasn't been compared with measurements. The mean coordination counts an atom's neighbours, which lie within 1.18 times the sum of the covalent radii. The neighbours are counted in the same way. The rest are means over small cells of about 80 atoms, which the second potential quenched faster, at its own density. r²SCAN-D3 in the DFT code relaxed the atoms without spin, with the volume held, and HSE06 was run on the result. A gap lies between a cell's highest filled and lowest empty levels at Γ. The gap without tail states leaves about four orbitals per hundred atoms out of each band. The formation energy is from the elements' crystals, with no correction. The quench is many orders of magnitude faster than any real melt's, and the glass has no hydrogen or pores, so a deposited film may be denser or lighter. This composition may crystallise or unmix when it is really melted. The potentials' structures are approximate, which can leave the gaps a little too narrow, and the second's haven't been compared with measurements. No glass with Sb and without Ge was compared with measurements. In such selenides the first potential has given Sb four Se at 2.72 Å, where measured Ge–Ga–Sb–Se glasses have three at 2.58 Å, so its network, and with it the density, may be an artefact.", "check_against_measurements": {"summary": "This method's density was compared with 44 bulk chalcogenide glasses. It was 5% low on average and 12% low at worst, and a change between any two was off by 4.4% (root mean square). Between like glasses of one series it did no better than keeping the volume of an atom constant. The error follows the composition, for a reason that is unchecked. Ge–As–Se glasses with at most 25% Ge and at least 60% Se were 6 to 10% too light and GeS₂ 12%, while selenides with 33 to 40% Ge were within 2%, glasses with Ga within about 3%, and tellurides 0 to 5% too light. The number density is the same quantity over the known mean mass, so it has the same errors. No deposited film was compared, and nor was any gap, formation energy or coordination number.", "properties": {"density": {"bar": "met", "least_change_taken_as_resolved": "13%"}, "number density": {"bar": "met", "least_change_taken_as_resolved": "13%"}}}, "density_g_per_cm3": {"mean": 4.024, "standard_error": 0.006}, "atoms_per_nm3": {"mean": 31.557, "standard_error": 0.045}, "mean_coordination": {"mean": 2.31, "standard_error": 0.002}, "formation_energy_ev_per_atom": {"mean": -0.125, "standard_error": 0.004}, "r2scan_gap_ev": null, "r2scan_gap_without_tail_states_ev": {"mean": 1.707, "standard_error": 0.037}, "hse06_gap_ev": null, "hse06_gap_without_tail_states_ev": {"mean": 2.301, "standard_error": 0.036}, "each_glass_density_g_per_cm3": [4.031, 4.015, 4.014, 3.979, 4.052, 3.997, 4.037, 4.037, 4.031, 4.025, 4.033, 4.057, 4.016, 4.058, 3.984, 4.021], "neighbours": {"Sb": {"Se": {"number": 3.082, "distance_angstrom": 2.646}}, "Si": {"Se": {"number": 4.0, "distance_angstrom": 2.29}}, "Se": {"Sb": {"number": 0.304, "distance_angstrom": 2.646}, "Si": {"number": 0.543, "distance_angstrom": 2.29}, "Se": {"number": 1.157, "distance_angstrom": 2.359}}}, "small_cells": {"asked": 6, "relaxed": 6, "with_hse06": 6, "whose_relaxation_ended_early": 0, "with_crystalline_order": 0}, "second_potentials_density_g_per_cm3": {"mean": 4.049, "standard_error": 0.007}, "notes_on_the_results": {"why_null": "Values of r2scan_gap_ev and hse06_gap_ev that aren't known to be sound are left out."}, "run_times": ["the first learned potential's quench at 0.5 K/ps in LAMMPS, 4 melts to a run, 4 runs (400 atoms): 4,888 to 5,799 s each on 4 vCPUs (AMD EPYC).", "the second learned potential's quench at 0.5 K/ps in LAMMPS, 16 melts to a run: 6,863 s on 16 vCPUs (AMD EPYC).", "the second learned potential's quench of small cells in LAMMPS, 6 cells to a run: 97 s on 8 vCPUs (Intel Xeon).", "r²SCAN-D3 relaxation of the atoms in the DFT code, 6 cells to a run: 605 s on 16 vCPUs (Intel Xeon).", "HSE06 single point, 6 cells to a run: 871 s on 16 vCPUs (Intel Xeon).", "r²SCAN-D3 single point, 6 cells to a run: 219 s on 16 vCPUs (Intel Xeon)."]}